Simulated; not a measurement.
{"material": "amorphous SiO₂/largely crystalline HfO₂ with an oxide layer of 75% Ac and 25% Ce", "family": "dipole layers between amorphous silica and largely crystalline hafnia", "design": {"dopant": "Ac", "codopant": "Ce", "share": 25}, "added_cations_1e14_per_cm2": {"Ac": 5.44, "Ce": 1.81}, "method": "Learned potentials made this structure. NEP89 quenched the two films, and PET-MAD relaxed them, and then, with every mass set to 25 u, melted the middle of the stack at 5000 K, held it at 3200 K for 4.5 ps, cooled it to 1400 K in 9 ps and then to 100 K, and relaxed it. r²SCAN at 500 eV (PAW, Γ point, dipole correction) then relaxed it for up to 12 steps, towards 0.12 eV/Å. Atoms tagged 0 stayed where the potentials put them, and those tagged 2 moved as one body. The undoped stacks' and crystalline oxides' values were calculated beforehand in the DFT code, with the same PAW files. A threshold shift is the vacuum step of a blank, which is the same stack with a layer of HfO₂, less this stack's.", "check_against_measurements": "This method missed its check: for six elements, differences between mean shifts were 0.32 V off, where 0.25 was allowed and predicting no change gives 0.44. That supports a large change's direction, and not its size. The other quantities are unchecked. No measured shift was compared for Ac. No measured shift was compared for Ce.", "limits": "There is no silicon channel, gate metal or fixed charge, and the layer was put at the interface by hand. The potentials have no explicit long-range electrostatics. PET-MAD's energies favour large dipoles more than r²SCAN's do, so it probably exaggerates differences between layers. The slab's free faces can set its gap. The melt's height is fixed by an assumed volume for each oxide, which the added thickness mostly repeats.", "note": "This is one small glass. Its step scatters from glass to glass by 0.6 to 1.2 V, depending on the layer, so only the mean of many is a prediction. A state's shares are as the DFT code divides it among the atoms, and another division would give other shares.", "zero_of_the_shifts": "The blank only adds HfO₂ to HfO₂, which should shift nothing, yet its vacuum step lies 0.26 ± 0.05 V from that of the stack with no layer, for an unknown cause. So the zero of these shifts is unsure by about that much, and those from the blank were mostly more negative than the measured ones.", "threshold_shift_of_all_cells_V": {"mean": -0.518, "standard_error": 0.067, "cells": 126, "mean_from_the_stack_with_no_layer": -0.249}, "r2SCAN": {"vacuum_step_hafnia_less_silica_eV": -1.11, "slab_gap_eV": 1.51, "highest_filled_state_shares": {"O": 0.92, "Si": 0.01, "Hf": 0.01, "Ac": 0.04, "Ce": 0.02}, "lowest_empty_state_shares": {"O": 0.04, "Si": 0.0, "Hf": 0.0, "Ac": 0.0, "Ce": 0.95}, "threshold_shift_V": -0.534, "largest_force_left_eV_per_angstrom": 0.117, "dopants": {"Ac": {"effective_coordination_number": 5.49, "oxygen_bond_angstrom": 2.509, "share_of_its_oxygens_on_Si": 0.46, "share_of_its_oxygens_on_Hf": 0.58}, "Ce": {"effective_coordination_number": 4.72, "oxygen_bond_angstrom": 2.219, "share_of_its_oxygens_on_Si": 0.2, "share_of_its_oxygens_on_Hf": 0.9}}, "Si_O_Si_bridges": 41, "oxygens_on_one_Si": 14, "O_O_bonds": 0}, "structure_from_the_learned_potentials": {"cell_angstrom": [10.5, 10.5, 29.0], "elements": "O Si Si O O Si Si O O Si O O Si O O O O O Si O O O O O O O O O Si O O Si O O O Si Si O O O Si O O O Si O O Si O O Si Si Si O Si O O O O Si O O Si Si Si O Si Si O O O O O O Hf O Hf Hf O O O O Hf Hf O Hf O O O O O O Hf Hf O O Hf Hf O O Hf O O Hf Hf O O O O Hf Hf O O Hf O O Hf O O O O O Hf O O Hf O Hf O Hf O O O O Hf O O O Hf O O O O Hf Ac Ac Ac O O Ce O O O Ce O O O O O O Ac Ac O Ac O", "tags": "011101000001011010001111010101010000000011110111101000111001010111011001112211222121221112221211221122122221111211211122121212111222221211221121111111111111111111111", "positions_angstrom": [[0.079, 10.281, 7.383], [10.036, 2.572, 10.046], [7.605, 5.744, 10.456], [2.091, 1.707, 11.78], [1.404, 2.57, 7.18], [7.27, 3.532, 8.72], [5.028, 10.358, 6.748], [2.867, 2.865, 5.069], [10.083, 4.404, 7.403], [9.795, 4.608, 5.792], [2.537, 8.238, 8.152], [10.044, 0.984, 9.643], [1.362, 2.436, 5.558], [0.501, 1.358, 13.772], [6.258, 9.668, 10.651], [9.0, 10.304, 5.224], [7.282, 7.324, 10.403], [5.268, 10.115, 8.327], [1.043, 3.939, 7.979], [8.203, 4.44, 5.44], [8.449, 9.375, 9.089], [6.347, 5.026, 11.365], [3.932, 0.401, 10.487], [0.491, 8.921, 9.852], [4.459, 1.349, 6.444], [0.426, 7.822, 13.043], [0.972, 0.906, 5.168], [4.186, 8.245, 10.104], [0.024, 10.211, 5.746], [10.275, 9.154, 18.485], [4.045, 9.175, 6.215], [5.942, 3.361, 11.285], [6.815, 3.069, 7.224], [0.403, 8.743, 5.225], [2.076, 5.134, 7.585], [9.358, 0.05, 8.436], [3.682, 5.298, 7.806], [0.218, 3.483, 5.031], [10.279, 6.094, 5.342], [7.656, 1.917, 5.105], [3.433, 6.801, 10.325], [0.79, 3.518, 9.526], [8.99, 5.358, 11.173], [4.364, 2.958, 11.497], [0.621, 7.326, 5.965], [4.01, 5.583, 9.375], [6.861, 2.697, 12.375], [4.866, 9.719, 9.853], [8.559, 9.266, 11.741], [2.228, 7.192, 5.754], [0.999, 2.471, 12.758], [4.264, 2.882, 5.915], [7.805, 0.562, 5.969], [8.265, 0.832, 7.515], [4.182, 0.028, 14.427], [6.151, 2.944, 9.717], [7.364, 5.144, 8.94], [6.435, 10.212, 5.965], [4.238, 3.925, 7.173], [0.73, 8.101, 17.584], [4.31, 6.599, 7.053], [1.784, 6.752, 9.919], [3.308, 7.849, 6.763], [3.7, 1.491, 11.674], [1.112, 7.899, 8.85], [10.218, 2.692, 11.668], [7.058, 3.302, 5.653], [7.703, 8.916, 10.475], [3.461, 6.444, 11.88], [5.545, 3.432, 5.036], [0.199, 7.421, 7.549], [8.664, 3.033, 9.335], [4.529, 9.672, 17.895], [2.705, 10.29, 15.017], [4.119, 3.663, 22.443], [0.237, 3.666, 23.918], [5.298, 9.063, 19.673], [3.432, 6.777, 17.459], [5.534, 5.418, 21.96], [3.005, 5.412, 22.155], [2.679, 0.161, 23.966], [7.937, 0.514, 16.292], [6.782, 1.912, 23.544], [0.113, 5.493, 19.747], [8.256, 5.413, 22.156], [6.783, 8.911, 23.544], [2.109, 1.154, 18.933], [0.736, 0.516, 16.788], [9.445, 2.905, 15.213], [7.928, 7.161, 23.967], [5.488, 3.666, 23.915], [5.532, 1.916, 21.958], [9.756, 0.932, 15.454], [1.534, 8.91, 23.545], [9.519, 2.161, 18.06], [9.434, 3.954, 20.282], [1.533, 5.412, 23.546], [4.12, 7.163, 22.445], [7.128, 8.441, 18.535], [1.446, 4.186, 19.014], [1.533, 1.912, 23.543], [0.238, 0.165, 23.917], [6.864, 10.456, 19.873], [9.371, 3.663, 22.444], [9.37, 7.164, 22.444], [0.237, 7.167, 23.92], [0.283, 1.916, 21.96], [9.522, 5.235, 17.969], [9.459, 0.2, 20.297], [9.421, 7.722, 14.446], [5.427, 5.189, 19.858], [3.006, 8.912, 22.156], [9.407, 7.18, 20.296], [8.346, 3.676, 18.575], [7.929, 0.161, 23.966], [4.309, 0.161, 20.365], [8.63, 8.954, 19.8], [4.232, 3.505, 20.366], [2.678, 7.159, 23.968], [3.005, 1.914, 22.154], [5.277, 7.124, 16.855], [8.255, 8.913, 22.155], [2.926, 0.376, 16.958], [2.679, 3.662, 23.969], [4.148, 4.928, 18.225], [9.369, 0.163, 22.442], [4.562, 7.134, 20.014], [5.744, 1.639, 19.935], [7.146, 4.166, 16.956], [4.118, 0.163, 22.443], [5.487, 0.167, 23.916], [0.284, 5.417, 21.961], [8.256, 1.914, 22.154], [5.487, 7.166, 23.919], [0.172, 0.77, 18.78], [0.284, 8.916, 21.959], [2.219, 8.732, 17.28], [2.703, 2.61, 16.769], [6.784, 5.412, 23.545], [5.534, 8.916, 21.961], [7.105, 5.806, 19.111], [6.736, 3.372, 19.753], [7.929, 3.662, 23.968], [2.984, 3.015, 18.787], [5.576, 7.003, 13.348], [5.016, 3.506, 16.03], [0.816, 5.807, 12.087], [7.903, 6.842, 13.43], [4.773, 0.935, 15.691], [6.403, 9.691, 16.446], [4.228, 0.852, 13.052], [10.075, 5.695, 14.41], [10.329, 7.591, 16.358], [7.419, 6.451, 17.129], [1.283, 6.817, 18.478], [2.819, 5.791, 15.97], [5.959, 5.019, 14.476], [4.774, 1.98, 18.223], [9.598, 9.772, 14.32], [7.676, 8.092, 15.716], [0.226, 9.926, 12.058], [0.731, 4.439, 16.053], [5.146, 9.228, 14.403], [8.162, 4.294, 13.593], [1.467, 3.84, 13.415]]}, "structure_after_r2SCAN": {"cell_angstrom": [10.5, 10.5, 29.0], "elements": "O Si Si O O Si Si O O Si O O Si O O O O O Si O O O O O O O O O Si O O Si O O O Si Si O O O Si O O O Si O O Si O O Si Si Si O Si O O O O Si O O Si Si Si O Si Si O O O O O O Hf O Hf Hf O O O O Hf Hf O Hf O O O O O O Hf Hf O O Hf Hf O O Hf O O Hf Hf O O O O Hf Hf O O Hf O O Hf O O O O O Hf O O Hf O Hf O Hf O O O O Hf O O O Hf O O O O Hf Ac Ac Ac O O Ce O O O Ce O O O O O O Ac Ac O Ac O", "tags": "011101000001011010001111010101010000000011110111101000111001010111011001112211222121221112221211221122122221111211211122121212111222221211221121111111111111111111111", "positions_angstrom": [[0.079, 10.281, 7.383], [9.974, 2.58, 10.052], [7.503, 5.714, 10.434], [1.961, 1.613, 11.687], [1.404, 2.57, 7.18], [7.208, 3.52, 8.722], [5.028, 10.358, 6.748], [2.867, 2.865, 5.069], [10.083, 4.404, 7.403], [9.795, 4.608, 5.792], [2.537, 8.238, 8.152], [10.02, 1.006, 9.634], [1.362, 2.436, 5.558], [0.403, 1.166, 13.699], [6.248, 9.649, 10.646], [9.0, 10.304, 5.224], [7.201, 7.299, 10.351], [5.268, 10.115, 8.327], [1.043, 3.939, 7.979], [8.203, 4.44, 5.44], [8.41, 9.372, 9.053], [6.225, 4.976, 11.312], [3.909, 0.371, 10.478], [0.452, 9.023, 9.72], [4.459, 1.349, 6.444], [0.305, 7.647, 12.98], [0.972, 0.906, 5.168], [4.146, 8.238, 10.144], [0.024, 10.211, 5.746], [9.902, 8.923, 18.321], [4.045, 9.175, 6.215], [5.789, 3.326, 11.196], [6.815, 3.069, 7.224], [0.403, 8.743, 5.225], [2.076, 5.134, 7.585], [9.358, 0.05, 8.436], [3.682, 5.298, 7.806], [0.218, 3.483, 5.031], [10.279, 6.094, 5.342], [7.656, 1.917, 5.105], [3.346, 6.804, 10.314], [0.741, 3.527, 9.528], [8.872, 5.293, 11.149], [4.202, 2.948, 11.424], [0.621, 7.326, 5.965], [3.959, 5.598, 9.377], [6.677, 2.573, 12.257], [4.858, 9.701, 9.851], [8.558, 9.166, 11.697], [2.228, 7.192, 5.754], [0.92, 2.337, 12.759], [4.264, 2.882, 5.915], [7.805, 0.562, 5.969], [8.265, 0.832, 7.515], [4.06, 0.001, 14.415], [6.025, 2.924, 9.64], [7.279, 5.132, 8.913], [6.435, 10.212, 5.965], [4.238, 3.925, 7.173], [0.439, 7.899, 17.492], [4.31, 6.599, 7.053], [1.705, 6.795, 9.92], [3.308, 7.849, 6.763], [3.584, 1.464, 11.628], [1.099, 7.924, 8.824], [10.159, 2.728, 11.687], [7.058, 3.302, 5.653], [7.678, 8.876, 10.435], [3.336, 6.405, 11.857], [5.545, 3.432, 5.036], [0.199, 7.421, 7.549], [8.598, 3.017, 9.383], [4.281, 9.426, 17.736], [2.607, 10.146, 15.014], [3.707, 3.424, 22.304], [-0.175, 3.427, 23.779], [4.964, 8.816, 19.523], [3.143, 6.633, 17.406], [5.123, 5.179, 21.822], [2.593, 5.174, 22.016], [2.267, -0.077, 23.827], [7.807, 0.311, 16.292], [6.371, 1.673, 23.405], [-0.307, 5.291, 19.611], [7.844, 5.175, 22.017], [6.372, 8.673, 23.405], [1.717, 1.001, 18.907], [0.499, 0.304, 16.717], [9.254, 2.711, 15.089], [7.516, 6.923, 23.828], [5.076, 3.427, 23.777], [5.12, 1.677, 21.819], [9.595, 0.753, 15.346], [1.122, 8.672, 23.406], [9.218, 1.997, 17.958], [8.99, 3.758, 20.145], [1.122, 5.173, 23.407], [3.708, 6.924, 22.306], [6.777, 8.186, 18.418], [1.046, 4.009, 18.914], [1.122, 1.673, 23.405], [-0.174, -0.073, 23.778], [6.487, 10.263, 19.677], [8.959, 3.424, 22.305], [8.958, 6.926, 22.305], [-0.175, 6.929, 23.781], [-0.129, 1.678, 21.821], [9.127, 5.054, 17.832], [9.092, -0.032, 20.161], [9.28, 7.548, 14.318], [5.074, 4.93, 19.716], [2.594, 8.673, 22.017], [8.999, 6.957, 20.173], [7.961, 3.466, 18.408], [7.517, -0.077, 23.827], [3.927, -0.125, 20.232], [8.288, 8.731, 19.636], [3.853, 3.265, 20.237], [2.266, 6.921, 23.829], [2.593, 1.676, 22.016], [4.959, 6.937, 16.698], [7.844, 8.675, 22.017], [2.718, 0.241, 16.965], [2.268, 3.423, 23.83], [3.821, 4.711, 18.11], [8.957, -0.075, 22.304], [4.182, 6.892, 19.809], [5.305, 1.39, 19.789], [6.8, 3.951, 16.745], [3.707, -0.075, 22.304], [5.075, -0.072, 23.777], [-0.127, 5.179, 21.822], [7.844, 1.675, 22.015], [5.075, 6.927, 23.78], [-0.182, 0.567, 18.654], [-0.128, 8.677, 21.821], [1.937, 8.546, 17.277], [2.309, 2.468, 16.678], [6.372, 5.173, 23.406], [5.122, 8.677, 21.822], [6.734, 5.521, 18.927], [6.315, 3.093, 19.513], [7.518, 3.423, 23.829], [2.575, 2.847, 18.673], [5.414, 7.009, 13.226], [4.493, 3.514, 15.789], [0.736, 5.576, 12.068], [7.723, 6.717, 13.385], [4.651, 0.893, 15.661], [6.241, 9.565, 16.372], [4.036, 0.871, 13.06], [9.9, 5.492, 14.238], [10.172, 7.34, 16.206], [7.007, 6.178, 16.901], [0.929, 6.612, 18.412], [2.571, 5.599, 15.935], [5.687, 5.014, 14.42], [4.239, 1.618, 18.113], [9.392, 9.592, 14.286], [7.448, 7.904, 15.69], [0.245, 9.767, 12.017], [0.427, 4.313, 16.027], [5.056, 9.228, 14.333], [7.911, 4.156, 13.556], [1.49, 3.631, 13.474]]}, "run_times": ["melt and quench of 2 cells with the learned potential PET-MAD, 64 runs (165 atoms): 2,107 to 7,137 s each on 4 vCPUs (AMD EPYC, Intel Xeon).", "r²SCAN relaxation, 128 runs (165 atoms): 450 to 18,720 s each on 16 vCPUs (AMD EPYC, Intel Xeon).", "HSE06 single point, 4 runs (165 atoms): 809 to 3,202 s each on 16 vCPUs (AMD EPYC, Intel Xeon)."]}